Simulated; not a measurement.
{"formula": "ScHfZrIn", "space_group": "P4/nmm", "property": "magnetic ground state among collinear orders", "method": {"name": "r²SCAN", "program": "dft", "known_error": "On metals with no moment on V to Ni or in an f shell in our tests, it told rightly whether a magnet has a net moment or is an antiferromagnet in 4 of 7, gave moments to 7 of 18 that have no magnetic order, and made weak magnets' moments several times too large. Its competing phases and elements may have used any of our builds. Put on one zero, their energies agreed within 0.13 meV per atom in nine of ten, but about one magnetic run in fifty ended in another state."}, "notes": ["The moments are spins alone, and a site's is that within a sphere whose radius is about 0.4 of its atom's shortest bond.", "The values with spin–orbit coupling rest on a further run, with no atom moved and the spins started along c. All the others leave it out."], "caution": "Some of these results are doubtful; see the notes after them.", "structure": {"origin_choice": 2, "cell": {"a": 4.367, "c": 9.39}, "sites": [["Sc", "2a", 0.75, 0.25, 0], ["Hf", "2b", 0.75, 0.25, 0.5], ["Zr", "2c", 0.25, 0.25, 0.2583], ["In", "2c", 0.25, 0.25, 0.75]], "relaxed_in": "r²SCAN", "starting_structure": "a calculated one from the Alexandria database"}, "values": {"magnetic_order": "antiferromagnetic", "kind_of_order_is_decided_in_this_method": false, "net_moment_μB_per_formula_unit": 0.0, "site_moments_μB": {"Sc": [0.16, -0.16], "Hf": [0.08, -0.08], "Zr": [0.04, -0.04]}, "with_spin_orbit": {"sizes_of_spin_moments_μB": {"Sc": 0.16}}, "without_it_on_the_same_k_points": {"sizes_of_spin_moments_μB": {"Sc": 0.16}}, "list_of_orders": [{"order": "the ground state's order (spins opposed in half of the Sc–Sc pairs at 3.09 Å)", "energy_meV_per_magnetic_atom": -1.2}, {"order": "no moments", "energy_meV_per_magnetic_atom": 0}]}, "ground_state": {"method": "r²SCAN", "program": "dft", "energy_above_hull_meV_per_atom": 71}, "notes_on_the_results": {"notes": ["By their coarse meshes of k-points, the list's energies can be several meV off.", "The magnetic order is undecided, since the lowest states are too close to rank with confidence. The values are for one of them. Spins are opposed in half of the Hf–Hf pairs at 3.09 Å and in half of the Sc–Sc pairs at 3.09 Å. The spins form (100) layers 2.2 Å apart, two up and two down. Only some starts reach its moments, and DFT often gives such a metal moments that the real one lacks, so this one's may not be real.", "This is the lowest state found from ten collinear starts. The list's distances and energies, per Sc or Hf atom, are from rougher runs with fewer k-points, on the structure relaxed from parallel spins. With the full k-points, and relaxed only where that promised a gain, this state lies 1.5 meV per Sc or Hf atom below the state without moments. Relaxing this order promised next to no gain, so its structure is the one to which the parallel start relaxed."]}}